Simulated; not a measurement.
{"formula": "TaV2Pt", "space_group": "P4_2/mmc", "property": "optical response and colour of a metal", "method": {"name": "r²SCAN", "program": "dft", "known_error": "In our tests on 21 metals, its reflectance near 633 nm missed the measured one by 4 percentage points in the median, but by 19 to 28 in copper, TiN and AuAl₂, and in an earlier test by 38 in VN."}, "notes": ["The spectrum is that of independent particles, without local fields or spin–orbit coupling. The free electrons' damping isn't calculated, but taken as 0.1 eV. The transitions between bands are smeared by 0.1 eV, and their lifetimes, which would smooth peaks and dips, are left out.", "A reflectance is a flat surface's at normal incidence, and the colour is that of its mirror reflection in daylight. They and ε are means over polarisations. The film is free-standing and has that mean ε, and the sunlight is AM1.5G. The sphere is far smaller than the wavelength, and a value for a range is a mean over photon energy.", "These are the figures of the magnetic order that is given, and can change much with that order. The plasma energy and colour can be far off if the moments are false. Its magnetic order, with its orbitals, has less symmetry than the structure, and so adds to any difference between polarisations. Domains, or warmth, would average that part out.", "The lowest plasmon is taken as the first energy at which ε₁ rises through zero with an ε₂ under 2, or under 5 if that zero is sharp. The strongest peak of energy loss can lie far higher. Over 8 eV ε₁ often grazes zero, so the plasmon can be many eV wide, and another zero could have counted. Its energy hasn't been tested against measurement.", "The remaining notes are on the crystal's structure and ground state.", "r²SCAN can give a metal moments that are too large, or that the real one lacks, and can choose the wrong order."], "structure": {"cell": {"a": 4.901, "c": 5.068}, "sites": [["Ta", "2e", 0, 0, 0.25], ["V", "4k", 0.248, 0.5, 0.5], ["Pt", "2c", 0, 0.5, 0]], "relaxed_in": "r²SCAN", "starting_structure": "a calculated one from the Open Quantum Materials Database"}, "values": {"unscreened_plasma_energy_of_free_electrons_eV": 2.54, "least_unscreened_plasma_energy_over_polarisations_eV": 2.13, "polarisation_of_plasmon_and_onset": "along c", "lowest_plasmon_eV": 15.32, "interband_onset_eV": null, "reflectance_percent": {"450 nm": 61, "550 nm": 63, "633 nm": 64, "650 nm": 64}, "permittivity_at_633_nm": {"ε1": -3.8, "ε2": 34}, "interband_ε2": {"0.5 eV": 110, "0.75 eV": 72, "1 eV": 52, "1.25 eV": 49, "1.5 eV": 44, "2 eV": 33, "3 eV": 18, "5 eV": 10}, "plasmonic_quality_−ε1/ε2_at_633_nm": 0.11, "colour_CIELAB": {"L*": 84, "a*": -1, "b*": 2, "C*": 2}, "sunlight_absorbed_by_an_opaque_piece_percent": 36, "daylight_through_a_10_nm_film_percent": 13, "width_of_hyperbolic_range_eV": 0.0, "absorption_of_a_small_sphere_in_water_um2_per_um3": {"400 to 700 nm": 11, "700 to 1350 nm": 3.0}, "mean_interband_ε2_from_800_to_2500_nm": 61}, "ground_state": {"method": "r²SCAN", "program": "dft", "energy_above_hull_meV_per_atom": 38, "magnetic_order": "antiferromagnetic"}, "notes_on_the_results": {"notes": ["The free electrons' plasma energy is 2.54 eV (2.5 across c and 2.7 along c). The plasmon is given for light polarised along c, where the crystal conducts best. That polarisation's ε₁ first rises through zero at 0.14 eV, but with an ε₂ of 311 that is too damped to count as a plasmon. The lowest zero that is sharp, or has little loss, is the plasmon at 15.32 eV.", "For light polarised along c, the ε₂ of the transitions between bands is already over 1 at 0.3 eV, the lowest energy that is looked at, so no onset is given. A clear window, in which it stays under 1 just above the plasmon, is looked for only where the plasmon lies under 5 eV.", "At 633 nm, by axis, ε is −0.26 + 33i across c and −11 + 36i along c. Depending on the polarisation, the reflectance runs from 60 to 68%, a contrast of 9 points by the unrounded values.", "The absorption of a small sphere of it in water has no strong, clear peak between 0.5 and 5 eV, but rises to 52 μm² per μm³ by 5 eV. The sphere's plasmon needs ε₁ near −3.5 and a small ε₂.", "From 1.26 eV to 2.24 eV, ε₁ is negative for one polarisation and positive for another, and that is the widest of several such stretches. But to count as hyperbolic it has to be larger in size than ε₂ in both, and no such range is 0.05 eV wide. Within that stretch it comes nearest at 1.61 eV, where ε is 2.9 + 42i across c and −3.1 + 47i along c."]}, "run_times": {"this_property": ["r²SCAN single point with independent-particle optics (8 atoms, 700 k-points, 175-point k-mesh for the optics, 136 bands, k·p interpolation between the k-points, spin-polarised): 1.8 min on 16 vCPUs (Intel Xeon)."]}}